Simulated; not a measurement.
{"material": "amorphous Ga₆₂Al₃₈ oxide", "family": "amorphous oxide semiconductors", "design": {"base": "Ga", "second": "Al", "second_percent": 38, "third": null, "third_percent": 0, "fourth": null, "fourth_percent": 0}, "nominal_atomic_percent": {"Al": 15.2, "Ga": 24.8, "O": 60.0}, "method": "One cell of this glass, which learned potentials quenched from the melt and DFT then relaxed. One cell's values scatter about the glass's. Springs kept the hot anions from pairing. So fast a quench leaves more disorder than a real glass has, and the composition may really crystallise or unmix. VASP then calculated the cells in r²SCAN+rVV10 at one k-point, without spin. A cell counts as relaxed if no force is over 0.15 eV/Å. A learned potential proposes how the ions follow a strain or a field, and directions in which it slides are pinned. That can leave one cell's modulus a fifth too high. The moduli are Voigt's averages, an upper bound. Neighbours are counted within 1.32 times the cation's usual distance to its three nearest anions, and their means are over the cations. The mean bond length averages each kind of bond's median. The formation energy is from the elements' crystals and molecules, whose runs had their own cutoff and k-meshes, with no correction. The electrons' responses are plain r²SCAN's. The spectrum is of independent electrons on a finer mesh, with the empty bands raised by HSE06's shift. Tauc's line is fitted where α is 30,000 to 200,000 per cm, and no gap is given where it ends well below the cells' lowest transitions. The index is at 633 nm, from ε∞ in a finite field, with that spectrum's dispersion.", "check_against_measurements": {"summary": "Against measurements on dense films and bulk glasses of oxides and oxynitrides, this method's mean error, and its root-mean-square error in a change, were: density 1% low and 5% (45 cases); Young's modulus 18% low and 21% (29 cases); index 1% high and 3% (34 cases); dielectric constant κ 3% low and 37% (76 cases); Tauc gap 13% low and 23% (31 cases, and 1 with no value). Over amorphous materials of all sorts, they were 1% high and 2% for 50 bond lengths, and 1% high and 13% for 53 coordination numbers. No formation energy or thermal conductivity was compared.", "properties": {"density": {"bar": "met", "least_change_taken_as_resolved": "12%"}, "Young's modulus": {"bar": "missed, with an error in a change of 21% (23% among films), against a bar of 11% and 64% for predicting no change", "least_change_taken_as_resolved": "26%"}, "refractive index": {"bar": "missed, with an error in a change of 4.1% among films, against a bar of 3.5% and 19% for predicting no change", "least_change_taken_as_resolved": "7%"}, "dielectric constant κ": {"bar": "missed, with an error in a change of 37% (45% among films), against a bar of 15% and 90% for predicting no change", "least_change_taken_as_resolved": "57%"}, "mean bond length": {"bar": "missed, with an error in a change of 2.7% among films, against a bar of 2% and 22% for predicting no change", "least_change_taken_as_resolved": "4%"}, "mean coordination number": {"bar": "missed, with an error in a change of 13% (15% among films), against a bar of 10% and 69% for predicting no change", "least_change_taken_as_resolved": "17%"}}}, "atoms_in_the_cell": {"Al": 15, "Ga": 25, "O": 60}, "density_g_per_cm3": 4.44, "youngs_modulus_gpa": 122.611, "mean_coordination": 4.525, "mean_bond_length_angstrom": 1.853, "formation_energy_ev_per_atom": -2.444, "bulk_modulus_gpa": 94.085, "shear_modulus_gpa": 47.79, "failures": [], "structure_from_the_learned_potential": {"cubic_cell_side_angstrom": 10.53, "positions_angstrom": {"Al": [[10.353, 2.648, 9.894], [2.656, 4.018, 9.35], [7.383, 9.811, 0.362], [9.884, 0.469, 7.639], [6.709, 3.174, 3.305], [2.016, 2.249, 0.869], [3.158, 6.378, 7.831], [0.231, 7.896, 7.443], [5.376, 6.804, 5.717], [6.653, 1.033, 8.017], [1.438, 7.178, 9.761], [6.85, 0.462, 2.83], [8.86, 1.427, 4.945], [10.003, 0.455, 2.116], [8.821, 6.718, 5.936]], "Ga": [[2.635, 9.263, 6.084], [7.481, 2.226, 0.43], [1.774, 8.698, 1.566], [0.059, 8.432, 4.141], [4.898, 8.049, 0.948], [1.37, 5.667, 5.189], [8.511, 4.659, 8.192], [0.568, 3.017, 3.515], [4.764, 1.263, 5.207], [7.571, 8.951, 7.656], [8.663, 7.099, 9.96], [6.888, 6.56, 2.239], [4.289, 8.989, 3.834], [5.631, 3.379, 9.019], [1.663, 10.391, 9.115], [4.501, 8.933, 8.216], [6.834, 3.73, 6.176], [0.561, 3.062, 6.897], [7.274, 8.672, 4.476], [4.567, 0.517, 10.441], [4.895, 4.445, 1.107], [1.299, 5.738, 2.394], [3.465, 3.456, 3.536], [8.91, 4.68, 1.513], [3.731, 3.928, 6.582]], "O": [[6.277, 3.641, 0.168], [2.54, 5.798, 9.394], [6.667, 8.286, 1.297], [7.598, 2.082, 2.232], [6.175, 7.02, 3.924], [9.021, 8.021, 7.102], [8.182, 0.259, 7.298], [1.972, 7.662, 7.91], [7.899, 8.745, 9.541], [1.671, 8.931, 10.292], [3.897, 7.904, 5.268], [5.383, 4.902, 5.883], [7.459, 4.734, 2.649], [7.201, 3.229, 8.012], [2.218, 3.248, 7.691], [2.809, 5.532, 6.332], [4.283, 4.354, 8.361], [8.145, 5.156, 6.392], [8.945, 3.397, 0.175], [0.057, 6.402, 6.281], [5.073, 3.892, 2.841], [5.964, 9.888, 7.786], [3.548, 2.724, 5.208], [5.708, 1.624, 3.697], [2.165, 2.451, 2.652], [5.83, 1.897, 6.545], [1.481, 6.894, 1.054], [0.365, 1.327, 8.832], [5.186, 6.229, 1.19], [0.697, 3.85, 5.181], [4.485, 9.135, 10.051], [7.643, 0.874, 9.754], [10.006, 3.65, 8.292], [8.443, 10.286, 1.703], [10.526, 4.421, 2.406], [0.494, 9.517, 2.629], [5.204, 1.572, 9.066], [5.956, 9.582, 3.552], [7.785, 2.894, 4.807], [4.69, 7.198, 7.616], [8.893, 7.699, 4.368], [5.944, 0.3, 1.111], [7.649, 5.845, 9.163], [10.124, 1.567, 6.245], [0.888, 8.985, 5.67], [3.065, 10.06, 7.734], [2.762, 0.867, 10.505], [10.34, 7.022, 9.171], [0.269, 9.594, 8.072], [3.547, 8.664, 2.163], [10.027, 1.548, 3.56], [1.266, 3.501, 10.343], [8.66, 6.491, 1.218], [8.045, 10.514, 4.358], [6.807, 7.875, 6.141], [0.293, 1.469, 0.933], [3.562, 3.458, 0.349], [1.008, 6.914, 3.784], [3.556, 10.417, 4.87], [2.523, 5.016, 3.55]]}}, "structure_relaxed_by_dft": {"cubic_cell_side_angstrom": 10.514, "positions_angstrom": {"Al": [[10.345, 2.655, 9.879], [2.662, 4.018, 9.348], [7.372, 9.798, 0.352], [9.862, 0.47, 7.627], [6.712, 3.17, 3.309], [2.012, 2.246, 0.871], [3.169, 6.362, 7.821], [0.229, 7.892, 7.404], [5.36, 6.783, 5.708], [6.645, 1.056, 8.002], [1.428, 7.175, 9.735], [6.839, 0.459, 2.821], [8.849, 1.409, 4.944], [9.982, 0.462, 2.107], [8.821, 6.691, 5.914]], "Ga": [[2.61, 9.222, 6.102], [7.475, 2.213, 0.43], [1.76, 8.685, 1.561], [0.039, 8.418, 4.126], [4.896, 8.049, 0.961], [1.389, 5.657, 5.166], [8.509, 4.656, 8.184], [0.577, 2.996, 3.524], [4.745, 1.247, 5.203], [7.549, 8.943, 7.624], [8.642, 7.087, 9.934], [6.887, 6.552, 2.239], [4.263, 8.964, 3.843], [5.643, 3.411, 9.021], [1.656, 10.389, 9.1], [4.495, 8.925, 8.206], [6.825, 3.716, 6.172], [0.586, 3.045, 6.895], [7.25, 8.653, 4.465], [4.563, 0.534, 10.419], [4.891, 4.443, 1.12], [1.309, 5.722, 2.377], [3.474, 3.438, 3.535], [8.905, 4.667, 1.516], [3.74, 3.903, 6.586]], "O": [[6.284, 3.648, 0.192], [2.526, 5.798, 9.378], [6.673, 8.288, 1.306], [7.599, 2.078, 2.237], [6.139, 7.001, 3.92], [9.0, 8.003, 7.07], [8.163, 0.278, 7.26], [1.979, 7.66, 7.872], [7.873, 8.731, 9.516], [1.66, 8.921, 10.268], [3.865, 7.866, 5.271], [5.375, 4.891, 5.874], [7.461, 4.728, 2.664], [7.211, 3.205, 8.011], [2.242, 3.221, 7.708], [2.811, 5.508, 6.335], [4.286, 4.386, 8.364], [8.133, 5.144, 6.379], [8.934, 3.398, 0.159], [0.066, 6.392, 6.256], [5.085, 3.898, 2.858], [5.945, 9.9, 7.77], [3.52, 2.702, 5.208], [5.699, 1.625, 3.693], [2.173, 2.428, 2.649], [5.804, 1.916, 6.54], [1.461, 6.884, 1.035], [0.365, 1.341, 8.807], [5.186, 6.228, 1.18], [0.705, 3.842, 5.18], [4.491, 9.134, 10.041], [7.635, 0.863, 9.724], [10.017, 3.661, 8.281], [8.43, 10.274, 1.689], [0.003, 4.403, 2.413], [0.48, 9.513, 2.621], [5.204, 1.599, 9.056], [5.926, 9.578, 3.552], [7.781, 2.874, 4.806], [4.697, 7.187, 7.611], [8.864, 7.656, 4.34], [5.943, 0.314, 1.109], [7.608, 5.828, 9.151], [10.115, 1.56, 6.233], [0.857, 8.961, 5.672], [3.056, 10.066, 7.732], [2.754, 0.872, 10.487], [10.32, 7.002, 9.132], [0.252, 9.576, 8.066], [3.529, 8.652, 2.162], [10.008, 1.533, 3.557], [1.27, 3.507, 10.338], [8.654, 6.484, 1.212], [8.038, 10.48, 4.343], [6.77, 7.877, 6.132], [0.29, 1.472, 0.922], [3.563, 3.44, 0.359], [1.024, 6.919, 3.759], [3.527, 10.388, 4.88], [2.535, 5.006, 3.544]]}}, "run_times": ["melt and quench on the learned potential PET-MAD-S 1.6 (with VASP's single points, to correct its pressure), 6 runs (100 atoms): 1,541 to 3,736 s each on 16 vCPUs (AMD EPYC, Intel Xeon).", "r²SCAN+rVV10 relaxation in VASP, 6 runs (100 atoms): 442 to 1,006 s each on 16 vCPUs (AMD EPYC, Intel Xeon).", "r²SCAN response to a field in VASP, 4 runs (100 atoms): 1,705 to 2,541 s each on 16 vCPUs (AMD EPYC).", "r²SCAN+rVV10 force constants in VASP, 4 runs (100 atoms): 1,081 to 2,456 s each on 16 vCPUs (AMD EPYC).", "r²SCAN+rVV10 elastic constants in VASP, 6 runs (100 atoms): 1,301 to 1,874 s each on 16 vCPUs (AMD EPYC, Intel Xeon).", "HSE06 levels in VASP, 4 runs (100 atoms): 191 to 331 s each on 16 vCPUs (AMD EPYC).", "r²SCAN optical spectrum in VASP, 4 runs (100 atoms): 1,053 to 2,249 s each on 16 vCPUs (AMD EPYC, Intel Xeon)."]}